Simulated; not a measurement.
{"formula": "AcFeIrO6", "space_group": "P312", "property": "refractive index and optical absorption", "method": {"name": "r²SCAN+U by independent particles, moved to HSE06's gap, without excitons, local fields, phonons or spin–orbit coupling", "program": "dft", "known_error": "We have no test on magnets, and in our tests on 54 other crystals with direct gaps over 1.2 eV, it missed the refractive index measured below the gap by 3% on average."}, "notes": ["Spin–orbit coupling, which is left out, may change the gap and this spectrum.", "The onsets share the error of HSE06's gap. In our tests on 44 magnetic insulators of 3d metals, HSE06 missed the measured gap, mostly an edge of absorption, by 0.7 eV on average, and was usually too wide.", "The remaining notes are on the crystal's structure and ground state.", "The magnetic orders were compared without spin–orbit coupling, which is strong on Ir, and can change which is lowest.", "r²SCAN+U can choose the wrong magnetic order, or give one to a crystal that really has none."], "caution": "Some of these results are doubtful; see the notes after them.", "values": {"refractive_index_at_long_wavelengths": 2.59, "electronic_permittivity": 6.68, "refractive_index_at_589_nm": 3.02, "refractive_index_at_589_nm_by_polarisation": {"across c": 2.96, "along c": 3.21}, "birefringence_at_long_wavelengths": 0.195, "birefringence_at_589_nm": 0.252, "abbe_number": null, "onset_of_direct_absorption_at_1_per_μm_eV": 1.54, "onset_above_band_gap_eV": 0.0, "onset_of_direct_absorption_at_10_per_μm_eV": 1.86, "direct_absorption_at_589_nm_per_μm": 19, "efficiency_of_an_ideal_solar_cell_0.5_μm_thick_by_direct_absorption_percent": 31.5}, "structure": {"cell": {"a": 5.231, "c": 5.31}, "sites": [["Fe", "1a", 0, 0, 0], ["Ac", "1d", "1/3", "2/3", 0.5], ["Ir", "1e", "2/3", "1/3", 0], ["O", "6l", 0.345, 0.0495, 0.7959]], "relaxed_in": "r²SCAN+U (U = 2.5 eV on Fe)", "starting_structure": "a calculated one from the Alexandria database"}, "ground_state": {"method": "r²SCAN+U", "program": "dft", "energy_above_hull_meV_per_atom": 0, "magnetic_order": "antiferromagnetic"}, "notes_on_the_results": {"notes": ["Every transition is moved up by 0.88 eV, which makes the least direct gap 1.54 eV, as in HSE06. That is also its band gap, to within 0.02 eV.", "The transition across r²SCAN+U's least direct gap is weak: its Kane energy 2|p|²/m is 0.40 eV, as a mean over polarisations (0.60 across c and 0.00 along c). That is summed over the 2 transitions within about 0.03 eV of the lowest. No transition at that point up to 3.0 eV higher has a mean Kane energy of 1 eV.", "Some polarisation reaches 1 per μm at 1.54 eV, and at 1.84 eV all of them do, a spread of 0.31 eV. By axis, it is first reached at 1.54 eV across c and 1.84 eV along c.", "Up to 9 eV, the mean ε₂, smoothed by 0.1 eV, has 6 peaks, of which the lowest in energy and the most prominent are 6.6 at 2.2 eV, 7.4 at 3.7 eV, 5.5 at 7.6 eV and 5.6 at 8.6 eV.", "Light of 589 nm lies above the direct gap, so the index there is the real part of a complex one, which we haven't tested and which can change fast with the wavelength. The mean index doesn't rise from 656 nm to 486, where it is 3.48 and 2.10, so it has no Abbe number.", "Sunlight (AM1.5G) offers 27.9 mA/cm² above the band gap of 1.53 eV, of which a film 500 nm thick on a mirror, with no reflection at its front, absorbs 27.7. With only the radiative loss of a perfect absorber with that gap, a film's efficiency would be 31.5%. That is as uncertain as the absorption near the edge.", "The shift exceeds the gap that it corrects, so the strength of the absorption near the edge is uncertain. Where that absorption is strong, the index is uncertain too, even at long wavelengths. In a magnet one shift for all transitions is crude, and those within an ion's own shell, which colour many such crystals, are missing. If p, d or f levels of Ir form a band edge, spin–orbit coupling mixes them, which can brighten a weak or forbidden transition, though not one that parity forbids, and can shrink the spread between polarisations.", "HSE06 can hold up moments and open a false gap in a compound of a 4d or 5d metal that is really a metal, as many ruthenates and molybdates are.", "The remaining notes are on the crystal's structure and ground state.", "The crystal has moments on Ir, which has no U, and in our tests on such compounds the gap in r²SCAN+U was typically a third of HSE06's."]}, "run_times": {"this_property": ["HSE06 single point with band energies (18 atoms, 32 k-points, bands at 3 k-points, spin-polarised): 36 s on 32 vCPUs (AMD EPYC).", "r²SCAN+U single point with independent-particle optics, 2 runs (18 atoms, 196 k-points, spin-polarised): 21 s (1 k-point for the optics, 68 empty bands) and 9.8 min (99 empty bands, k·p interpolation between the k-points) on 16 vCPUs (AMD EPYC).", "Together these used 3.0 vCPU-hours."]}}